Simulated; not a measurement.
{"formula": "CuCrTiS4", "space_group": "Ima2", "property": "dielectric response", "method": {"name": "PBEsol+U (U = 2.8 eV on Cr) perturbation theory, at 0 K", "program": "dft", "known_error": "In our tests of PBEsol on magnetic insulators, nearly all with a U, the electronic permittivity was typically 17% above the measured one (17 crystals, whose mean errors ran from 5 to 40%), and the static one typically 15% off, mostly too high, and at worst by about 43% (19, many measured at room temperature)."}, "notes": ["HSE06, or a U, can also open a gap in a crystal that is really a metal, and an insulator's response then doesn't apply to it.", "The remaining notes are on the crystal's structure and ground state.", "r²SCAN can give a metal moments that are too large, or that the real one lacks, and can choose the wrong order."], "caution": "Some of these results are doubtful; see the notes after them.", "structure": {"cell": {"a": 7.097, "b": 9.894, "c": 6.975}, "sites": [["Cu", "4b", 0.25, 0.1247, 0], ["Cr", "4a", 0, 0, 0.4995], ["Ti", "4b", 0.25, 0.7493, 0.2471], ["S", "4b", 0.25, 0.5047, 0.2339], ["S", "4b", 0.25, 0.5052, 0.7655], ["S", "8c", 0.0103, 0.7444, 0.9993]], "relaxed_in": "r²SCAN", "starting_structure": "a calculated one from the Alexandria database"}, "values": {"static_permittivity": null, "electronic_permittivity": null, "ionic_permittivity": null, "refractive_index": null, "principal_refractive_indices": null, "birefringence": null, "reflectance_below_the_gap": null, "electronic_polarisability_Å3_per_formula_unit": null, "static_permittivity_tensor": null, "electronic_permittivity_tensor": null, "born_charges_e": null, "infrared_active_frequencies_cm-1": null, "permittivity_that_each_adds": null, "other_optical_frequencies_cm-1": null, "highest_polar_longitudinal_frequency_cm-1": null}, "ground_state": {"method": "r²SCAN", "program": "dft", "energy_above_hull_meV_per_atom": 0, "magnetic_order": "antiferromagnetic"}, "notes_on_the_results": {"notes": ["No permittivity is given. In r²SCAN the gap is under 0.3 eV, so the crystal was relaxed again in PBEsol+U, with a U of 2.8 eV on Cr. These results are for that crystal, and the structure that is given is the one from which it began. The new cell is 2.3% smaller. In PBEsol+U the crystal has no gap, so it screens a steady field completely.", "The crystal has no gap in r²SCAN, and a separate run found one of 0.29 eV in HSE06.", "The remaining notes are on the crystal's structure and ground state.", "The crystal's structure is within 0.1 Å of space group Imma.", "The ground state's bands, in r²SCAN, touch or overlap only slightly, and that functional can close a real gap."]}, "run_times": {"this_property": ["r²SCAN+U single point, 6 runs (28 atoms, 24 k-points, spin-polarised): 41 to 53 s each on 4 vCPUs (Intel Xeon), summing to 4.7 min.", "r²SCAN+U search for the lowest filling of the orbitals (28 atoms, 8 k-points, spin-polarised, light settings): 3.1 min on 4 vCPUs (Intel Xeon).", "r²SCAN+U relaxation, 2 runs (28 atoms, spin-polarised): 70 s (200 k-points, 2 steps) and 1.8 min (90 k-points, 7 steps) on 16 vCPUs (Intel Xeon).", "PBEsol+U single point, 6 runs (28 atoms, 24 k-points, spin-polarised): 27 to 59 s each on 4 vCPUs (Intel Xeon), summing to 5.0 min.", "PBEsol+U search for the lowest filling of the orbitals (28 atoms, 8 k-points, spin-polarised, light settings): 23 s on 4 vCPUs (Intel Xeon).", "PBEsol+U relaxation, 2 runs (28 atoms, spin-polarised): 61 s (200 k-points, 2 steps) and 2.4 min (90 k-points, 10 steps) on 16 vCPUs (Intel Xeon).", "PBEsol+U single point with band energies, 3 runs (28 atoms, 200 k-points, spin-polarised): from 57 s (bands at 114 k-points) to 71 s (bands at 35 k-points) on 16 vCPUs, summing to 3.1 min.", "Together these used 3.4 vCPU-hours."]}}